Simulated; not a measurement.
{"formula": "RhSi64", "space_group": "P-43m", "property": "Bader charges", "method": {"name": "r²SCAN, with Bader's analysis of the density", "program": "our DFT code", "known_error": "In our tests on over 100 crystals, our DFT code's and VASP's mean charges of an element differed by 0.01 e in the median, and by about 0.3 e at most, in perchlorates, where our DFT code's match a calculation with all the electrons."}, "notes": ["Sites are numbered by element in the order of the structure's list, and are given only where an element's atoms differ by 0.05 e or more.", "A Bader charge is not an oxidation state: in a salt it's usually smaller, and in an alloy it also counts how the atoms share the space.", "Our own script averages the atoms' charges, and gives any maximum of the density on a bond between two like atoms of a non-metal or metalloid to those atoms.", "Electrons between the atoms, as in an electride, count as an atom's unless the density has a maximum there."], "caution": "The crystal's structure or ground state is in some doubt; see the notes after the results.", "structure": {"cell": {"a": 10.897}, "sites": [["Rh", "1a", 0, 0, 0], ["Si", "4e", 0.1297, 0.1297, 0.1297], ["Si", "4e", 0.2527, 0.2527, 0.2527], ["Si", "4e", 0.6249, 0.6249, 0.6249], ["Si", "4e", 0.7497, 0.7497, 0.7497], ["Si", "6f", 0.2496, 0, 0], ["Si", "6g", 0.2501, 0.5, 0.5], ["Si", "12h", 0.2496, 0.5, 0], ["Si", "12i", 0.125, 0.125, 0.6257], ["Si", "12i", 0.3757, 0.3757, 0.1247]], "relaxed_in": "r²SCAN", "starting_structure": "a calculated one from the Open Quantum Materials Database"}, "values": {"mean_charges_e": {"Rh": -0.53, "Si": 0.01}, "charges_of_unlike_sites_e": {"Si1": 0.03, "Si2": 0.07, "Si3": 0.0, "Si4": 0.01, "Si5": -0.03, "Si6": 0.0, "Si7": 0.0, "Si8": 0.02, "Si9": 0.0}, "mean_basin_volumes_Å3": {"Rh": 17.8, "Si": 19.9}}, "ground_state": {"method": "r²SCAN", "program": "our DFT code", "energy_above_hull_meV_per_atom": 42, "magnetic_order": "antiferromagnetic", "kind_of_order_is_decided_in_this_method": false}, "notes_on_the_results": {"notes": ["The remaining notes are on the crystal's structure and ground state.", "The magnetic order is undecided, since the lowest states are too close to rank with confidence. DFT often gives a metal weak moments that the real one lacks, so this one's may not be real.", "The ground state's Fermi level lies about 0.2 eV below a gap of about 0.4 eV, with 2 holes between them for every 130 atoms.", "The ground state leaves out spin–orbit coupling, which is strong on Rh, and can change or remove the moments, and with them the order and any gap."]}, "run_times": {"this_property": ["Our DFT code, r²SCAN single point with Bader charges (130 atoms, 128 k-points, spin-polarised): 13 min on 16 vCPUs (Intel Xeon)."]}}